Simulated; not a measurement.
{"formula": "Ni3V(PO4)4", "space_group": "Pm", "property": "electric field gradients and quadrupole couplings", "method": {"name": "r²SCAN+U (U = 2.4 eV on Ni and 1 eV on V)", "program": "our DFT code", "known_error": "In our tests on 74 crystals, none a known magnet or with a U, 83 quadrupole couplings lay typically 10% from the measured ones, but small ones can be far off, and in four salts with nearly degenerate d orbitals Fe's Mössbauer splittings were mostly 1.6 to 3 times too large."}, "notes": ["The gradients are for atoms at rest. Vzz is the tensor's principal value of largest size. A coupling is the size of eQVzz/h, for the isotope's tabulated quadrupole moment Q (Stone, IAEA, INDC(NDS)-0833, 2021). A site's number counts its element's sites in the structure's order.", "The gradients are those of the magnetic state, whose order, uneven filling of the orbitals or slight distortion can give a site a gradient or an asymmetry that the structure's symmetry forbids. Where it makes a site's atoms differ, the largest is given. An NQR line leaves out the hyperfine field of that order, which would split it.", "The remaining notes are on the crystal's structure and ground state.", "r²SCAN+U can choose the wrong magnetic order, or give one to a crystal that really has none."], "caution": "Some of these results are doubtful; see the notes after them.", "structure": {"cell": {"a": 4.746, "b": 5.693, "c": 9.744, "beta": 91.34}, "sites": [["Ni", "1a", 0, 0, 0], ["Ni", "1a", 0.399, 0, 0.4977], ["Ni", "1b", 0.5034, 0.5, 0.0396], ["V", "1b", 0.9055, 0.5, 0.5465], ["P", "1a", 0.5655, 0, 0.1773], ["P", "1a", 0.8758, 0, 0.6845], ["P", "1b", 0.0462, 0.5, 0.8678], ["P", "1b", 0.319, 0.5, 0.3633], ["O", "1a", 0.1876, 0, 0.6663], ["O", "1a", 0.2452, 0, 0.1585], ["O", "1a", 0.6182, 0, 0.3321], ["O", "1a", 0.7747, 0, 0.8283], ["O", "1b", 0.0997, 0.5, 0.7038], ["O", "1b", 0.2805, 0.5, 0.2134], ["O", "1b", 0.632, 0.5, 0.4106], ["O", "1b", 0.7338, 0.5, 0.8743], ["O", "2c", 0.1637, 0.2977, 0.442], ["O", "2c", 0.2051, 0.2894, 0.9314], ["O", "2c", 0.7132, 0.2102, 0.1061], ["O", "2c", 0.7327, 0.2139, 0.6007]], "relaxed_in": "r²SCAN+U (U = 2.4 eV on Ni and 1 eV on V)", "starting_structure": "a calculated one from the Alexandria database"}, "values": {"sites": {"Ni1": {"Vzz_1e21_V_per_m2": -2.25, "asymmetry": 0.51, "isotope": "61Ni", "quadrupole_coupling_size_MHz": 8.83, "highest_NQR_line_MHz": 4.6}, "Ni2": {"Vzz_1e21_V_per_m2": -10.3, "asymmetry": 0.07, "isotope": "61Ni", "quadrupole_coupling_size_MHz": 40.3, "highest_NQR_line_MHz": 20.1}, "Ni3": {"Vzz_1e21_V_per_m2": -4.29, "asymmetry": 0.09, "isotope": "61Ni", "quadrupole_coupling_size_MHz": 16.8, "highest_NQR_line_MHz": 8.42}, "V": {"Vzz_1e21_V_per_m2": 6.95, "asymmetry": 0.8, "Vzz_axis": "at 88° to its shortest bond (to O)", "isotope": "51V", "quadrupole_coupling_size_MHz": 8.74, "highest_NQR_line_MHz": 1.75}, "P1": {"Vzz_1e21_V_per_m2": 1.19, "asymmetry": 0.98}, "P2": {"Vzz_1e21_V_per_m2": -5.58, "asymmetry": 0.46}, "P3": {"Vzz_1e21_V_per_m2": 5.41, "asymmetry": 0.69}, "P4": {"Vzz_1e21_V_per_m2": -5.37, "asymmetry": 0.11}, "O1": {"Vzz_1e21_V_per_m2": 9.16, "asymmetry": 0.26, "isotope": "17O", "quadrupole_coupling_size_MHz": 5.67, "highest_NQR_line_MHz": 1.68}, "O2": {"Vzz_1e21_V_per_m2": -9.16, "asymmetry": 0.99, "isotope": "17O", "quadrupole_coupling_size_MHz": 5.67, "highest_NQR_line_MHz": 1.5}, "O3": {"Vzz_1e21_V_per_m2": 8.69, "asymmetry": 0.7, "isotope": "17O", "quadrupole_coupling_size_MHz": 5.38, "highest_NQR_line_MHz": 1.5}, "O4": {"Vzz_1e21_V_per_m2": 9.33, "asymmetry": 0.39, "isotope": "17O", "quadrupole_coupling_size_MHz": 5.77, "highest_NQR_line_MHz": 1.68}, "O5": {"Vzz_1e21_V_per_m2": 7.38, "asymmetry": 0.31, "isotope": "17O", "quadrupole_coupling_size_MHz": 4.57, "highest_NQR_line_MHz": 1.34}, "O6": {"Vzz_1e21_V_per_m2": 8.76, "asymmetry": 0.08, "isotope": "17O", "quadrupole_coupling_size_MHz": 5.42, "highest_NQR_line_MHz": 1.62}, "O7": {"Vzz_1e21_V_per_m2": 9.04, "asymmetry": 0.34, "isotope": "17O", "quadrupole_coupling_size_MHz": 5.6, "highest_NQR_line_MHz": 1.64}, "O8": {"Vzz_1e21_V_per_m2": 8.33, "asymmetry": 0.34, "isotope": "17O", "quadrupole_coupling_size_MHz": 5.15, "highest_NQR_line_MHz": 1.51}, "O9": {"Vzz_1e21_V_per_m2": -7.99, "asymmetry": 0.5, "isotope": "17O", "quadrupole_coupling_size_MHz": 4.95, "highest_NQR_line_MHz": 1.42}, "O10": {"Vzz_1e21_V_per_m2": -8.85, "asymmetry": 0.69, "isotope": "17O", "quadrupole_coupling_size_MHz": 5.48, "highest_NQR_line_MHz": 1.53}, "O11": {"Vzz_1e21_V_per_m2": -9.15, "asymmetry": 0.56, "isotope": "17O", "quadrupole_coupling_size_MHz": 5.67, "highest_NQR_line_MHz": 1.61}, "O12": {"Vzz_1e21_V_per_m2": 8.18, "asymmetry": 0.77, "isotope": "17O", "quadrupole_coupling_size_MHz": 5.07, "highest_NQR_line_MHz": 1.39}}}, "ground_state": {"method": "r²SCAN+U", "program": "our DFT code", "energy_above_hull_meV_per_atom": 107, "magnetic_order": "ferromagnetic", "kind_of_order_is_decided_in_this_method": false}, "notes_on_the_results": {"notes": ["By Löwdin's projections, V's d orbitals hold 3.07 electrons, and dxy + dx²−y² − (dxz + dyz)/2 − dz² is +0.04, with z along the axis of Vzz. These counts move charge from anions to cations, so they compare only between sites with like neighbours, and to about 0.03 electron. A positive imbalance makes Vzz more positive, but uneven p orbitals, which aren't counted, often outweigh it.", "The gradient at Ni1, Ni2 and Ni3 is less sure than the known error says. In our repeats of gradients over 0.3 × 10²¹ V/m² that passed our other checks, our DFT code's and VASP's sizes differed by over a quarter at 17 of 48 sites of Ni and 12 of 44 of Ir, against 4% of all others.", "At Ni1, Ni2, Ni3, P1, P2, P3, P4, O1, O2, O3, O4, O5, O6, O7, O8, O9, O10, O11 and O12, a coarser mesh of k-points may change the gradient by up to a quarter, or by 0.04 × 10²¹ V/m² where it is small.", "Where the asymmetry is near 1, Vzz's sign and axis say little.", "The remaining notes are on the crystal's structure and ground state.", "The magnetic order is undecided, since the lowest states are too close to rank with confidence.", "The electrons with a U may settle in several states, and this is the lowest that a search found in this cell.", "The crystal comes out as a metal with its U, which suits insulators: a U favours moments, and an order of charges or orbitals that would open a gap can be missed."]}, "run_times": {"this_property": ["Our DFT code, r²SCAN+U single point with electric field gradients, 2 runs (24 atoms, spin-polarised): 2.8 min (360 k-points) and 4.5 min (720 k-points) on 16 vCPUs (AMD EPYC).", "Our DFT code, r²SCAN+U single point (24 atoms, 360 k-points, spin-polarised): 3.6 min on 16 vCPUs (AMD EPYC).", "Together these used 2.9 vCPU-hours."]}}